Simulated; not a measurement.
{"formula": "BaNb2O3(AsO4)2", "space_group": "R-3m", "property": "relaxed structure and formation energy", "method": {"name": "r²SCAN", "program": "dft", "known_error": "On oxides and halides in our tests, it missed measured formation enthalpies by 0.07 eV per atom and volumes by 1% on average. Its competing phases and elements may have used any of our builds. Put on one zero, their energies agreed within 0.13 meV per atom in nine of ten, but about one magnetic run in fifty ended in another state."}, "notes": ["The hull is built from a list of measured and predicted phases of these elements, in the same method. Most of those were relaxed by a learned potential and then loosely by DFT, which in a few left the potential's cell as it was.", "In our tests the cohesive energies of 22 transition metals missed by 0.4 eV per atom on average, and a compound carries its elements' errors in proportion.", "A label such as O1 counts that element's sites, in the structure's order.", "The formation energy is relative to bcc Ba, bcc Nb, black As (not its usual form) and O₂ molecules.", "Our list of phases has no other structure of this formula, so none was compared.", "The gap in r²SCAN is typically 20 to 30% too narrow, by our tests."], "caution": "Some of these results are doubtful; see the notes after them.", "values": {"formation_energy_eV_per_atom": -2.339, "energy_above_hull_meV_per_atom": 9, "cohesive_energy_eV_per_atom": 5.58, "band_gap_eV": 2.59, "gap_is_direct": true, "least_direct_gap_eV": 2.59, "density_g_per_cm3": 4.33, "volume_Å3_per_atom": 15.56, "magnetic_order": "none", "dimensions_of_bonding": 3, "is_polar": false, "nearest_neighbours_Å": {"As–O": 1.65, "Nb–O": 1.89, "Ba–O": 2.9}, "neighbours": {"Ba": "12 O (6 at 2.90 and 6 at 3.16 Å)", "Nb": "6 O (3 at 1.89 and 3 at 2.05 Å) [NbO₆ octahedron, angles 83 to 92°]", "As": "4 O (1 at 1.65 and 3 at 1.69 Å) [AsO₄ tetrahedron]", "O1": "1 As at 1.65 Å and 3 Ba at 3.16 Å", "O2": "2 Nb at 1.89 Å (180° apart)", "O3": "1 As at 1.69 Å, 1 Nb at 2.05 Å (As–O–Nb 160°) and 1 Ba at 2.90 Å"}, "shortest_distances_of_other_pairs_Å": {"Ba–Nb": 3.77, "Nb–Nb": 3.79}, "lowest_mixture_of_other_formulas": [{"formula": "BaAs2O6", "space_group": "P6_3/mcm", "share_of_atoms": 0.45, "formation_energy_eV_per_atom": -1.915, "structure_is_by_analogy": true}, {"formula": "Nb9O21(AsO4)", "space_group": "C2", "share_of_atoms": 0.438, "formation_energy_eV_per_atom": -2.746, "structure_is_from": "the Materials Project"}, {"formula": "BaNbO2(AsO4)", "space_group": "P2_1/c", "share_of_atoms": 0.113, "formation_energy_eV_per_atom": -2.531, "structure_is_by_analogy": true}], "energy_above_that_mixture_meV_per_atom": 9}, "structure": {"cell": {"a": 5.463, "c": 28.889}, "sites": [["Ba", "3a", 0, 0, 0], ["Nb", "6c", 0, 0, 0.1304], ["As", "6c", 0, 0, 0.3977], ["O", "6c", 0, 0, 0.3406], ["O", "9d", 0.5, 0, 0.5], ["O", "18h", 0.1652, 0.8348, 0.0844]], "relaxed_in": "r²SCAN", "before_relaxation": {"source": "a calculated one, made by putting other elements into a structure from the Materials Project or the Crystallography Open Database and relaxing it with the learned potential PET-OMat", "space_group": "R-3m", "cell": {"a": 5.557, "c": 29.301}, "sites": [["Ba", "3a", 0, 0, 0], ["Nb", "6c", 0, 0, 0.1306], ["As", "6c", 0, 0, 0.398], ["O", "6c", 0, 0, 0.3406], ["O", "9d", 0.5, 0, 0.5], ["O", "18h", 0.1644, 0.8356, 0.0844]]}}, "notes_on_the_results": {"notes": ["A learned potential took the relaxation's first steps, and DFT finished it. Its relaxation looked for no distortion of lower symmetry, except any that an order of spins or orbitals brings. A separate calculation of its harmonic phonons, in the same method, gave an imaginary mode. That may mean that the crystal would distort at 0 K. These values are for the structure as given.", "Through its 12 O, Ba shares faces with 2 Nb, and edges with 6 Ba and 6 As. Through its 6 O, Nb shares a face with 1 Ba, and corners with 3 Nb (Nb–O–Nb 180°) and 3 As. Through its 4 O, As shares edges with 3 Ba, and corners with 3 Nb.", "No moments survive from a start with parallel spins.", "The band gap is direct, at Γ."]}, "run_times": {"relaxation_and_ground_state": ["The learned potential PET-MAD, first guess at the structure, which DFT may not use (16 atoms): 11 s on 4 vCPUs (Intel Xeon).", "r²SCAN single point, 2 runs (16 atoms): 10 s (49 k-points, spin-polarised) and 14 s (196 k-points) on 4 vCPUs (AMD EPYC).", "r²SCAN relaxation (16 atoms, 49 k-points, 5 steps): 11 s on 4 vCPUs (AMD EPYC).", "r²SCAN single point with band energies, 2 runs (16 atoms, 49 k-points): 11 s (bands at 11 k-points) and 16 s (bands at 35 k-points) on 4 vCPUs (AMD EPYC).", "Together these used 4.9 vCPU-minutes."]}}